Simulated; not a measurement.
{"material": "amorphous SiO₂/largely crystalline HfO₂ with an oxide layer of 75% Pb and 25% Ta", "family": "dipole layers between amorphous silica and largely crystalline hafnia", "design": {"dopant": "Pb", "codopant": "Ta", "share": 25}, "added_cations_1e14_per_cm2": {"Pb": 5.44, "Ta": 1.81}, "method": "Learned potentials made this structure. NEP89 quenched the two films, and PET-MAD relaxed them, and then, with every mass set to 25 u, melted the middle of the stack at 5000 K, held it at 3200 K for 4.5 ps, cooled it to 1400 K in 9 ps and then to 100 K, and relaxed it. r²SCAN at 500 eV (PAW, Γ point, dipole correction) then relaxed it for up to 12 steps, towards 0.12 eV/Å. Atoms tagged 0 stayed where the potentials put them, and those tagged 2 moved as one body. The undoped stacks' and crystalline oxides' values were calculated beforehand in the DFT code, with the same PAW files. A threshold shift is the vacuum step of a blank, which is the same stack with a layer of HfO₂, less this stack's.", "check_against_measurements": "This method missed its check: for six elements, differences between mean shifts were 0.32 V off, where 0.25 was allowed and predicting no change gives 0.44. That supports a large change's direction, and not its size. The other quantities are unchecked. No measured shift was compared for Pb.", "limits": "There is no silicon channel, gate metal or fixed charge, and the layer was put at the interface by hand. The potentials have no explicit long-range electrostatics. PET-MAD's energies favour large dipoles more than r²SCAN's do, so it probably exaggerates differences between layers. The slab's free faces can set its gap. The melt's height is fixed by an assumed volume for each oxide, which the added thickness mostly repeats.", "note": "This is one small glass. Its step scatters from glass to glass by 0.6 to 1.2 V, depending on the layer, so only the mean of many is a prediction. A state's shares are as the DFT code divides it among the atoms, and another division would give other shares.", "zero_of_the_shifts": "The blank only adds HfO₂ to HfO₂, which should shift nothing, yet its vacuum step lies 0.26 ± 0.05 V from that of the stack with no layer, for an unknown cause. So the zero of these shifts is unsure by about that much, and those from the blank were mostly more negative than the measured ones.", "threshold_shift_of_all_cells_V": {"mean": -0.718, "standard_error": 0.073, "cells": 128, "mean_from_the_stack_with_no_layer": -0.453}, "r2SCAN": {"vacuum_step_hafnia_less_silica_eV": 0.169, "slab_gap_eV": 2.492, "highest_filled_state_shares": {"O": 0.95, "Si": 0.0, "Hf": 0.05, "Pb": 0.0, "Ta": 0.0}, "lowest_empty_state_shares": {"O": 0.36, "Si": 0.02, "Hf": 0.01, "Pb": 0.6, "Ta": 0.01}, "threshold_shift_V": -1.053, "largest_force_left_eV_per_angstrom": 0.109, "dopants": {"Pb": {"effective_coordination_number": 3.15, "oxygen_bond_angstrom": 2.312, "share_of_its_oxygens_on_Si": 0.29, "share_of_its_oxygens_on_Hf": 0.53}, "Ta": {"effective_coordination_number": 4.51, "oxygen_bond_angstrom": 1.907, "share_of_its_oxygens_on_Si": 0.0, "share_of_its_oxygens_on_Hf": 0.6}}, "Si_O_Si_bridges": 46, "oxygens_on_one_Si": 4, "O_O_bonds": 0}, "structure_from_the_learned_potentials": {"cell_angstrom": [10.5, 10.5, 30.0], "elements": "O Si O O O O Si O O O Si O O Si O O Si Si Si O O Si O O O Si Si O Si O O O Si O O Si Si O O Si O Si O Si O O O O Si Si O O Si O O Si O O Si O O O O O O O Si O O O Si O O O Hf O O O O O Hf O O Hf O O Hf O O O Hf O O O Hf O O O Hf O Hf O O O O O O O O O O O Hf O O Hf Hf Hf O O Hf O O Hf Hf Hf Hf Hf Hf Hf O O O Hf Hf Hf O O O O O O Hf O Pb Ta O Pb O Pb O Ta O Pb O O Pb O O O O O Pb", "tags": "0100100010110011011101001011001101001001100010000001001000010111011011111122122211121122122121122121112221121222221121222221212221111111211112121111111111111111111", "positions_angstrom": [[7.891, 5.193, 6.515], [9.333, 1.702, 10.6], [6.822, 0.282, 8.245], [1.609, 0.13, 8.196], [1.757, 2.21, 10.388], [0.536, 1.276, 6.074], [8.693, 3.921, 7.179], [8.406, 7.182, 8.216], [2.888, 9.856, 11.473], [0.491, 7.145, 8.109], [9.08, 4.603, 10.275], [7.827, 1.788, 10.049], [2.058, 3.404, 5.565], [9.74, 7.282, 9.155], [9.887, 6.036, 10.257], [6.104, 6.548, 12.177], [4.563, 2.6, 8.454], [2.151, 8.385, 11.53], [4.631, 2.748, 12.87], [7.652, 4.916, 10.921], [5.439, 8.671, 7.948], [9.662, 9.264, 11.487], [3.94, 5.146, 5.426], [1.858, 6.798, 5.836], [2.745, 4.96, 10.015], [4.308, 0.776, 6.125], [6.851, 5.076, 12.293], [2.249, 7.597, 10.073], [6.03, 9.64, 9.099], [7.02, 7.79, 6.042], [6.711, 8.547, 10.141], [4.75, 1.187, 12.33], [7.302, 1.797, 8.511], [9.593, 8.688, 9.957], [4.41, 7.724, 5.681], [0.564, 7.515, 6.512], [5.688, 7.714, 11.116], [9.622, 7.086, 5.884], [4.414, 2.258, 5.376], [2.856, 3.427, 10.634], [9.464, 0.413, 11.606], [1.221, 1.483, 8.998], [6.127, 2.892, 8.552], [3.434, 6.524, 6.162], [4.657, 2.784, 14.457], [3.928, 3.719, 7.499], [5.436, 10.142, 5.768], [4.317, 1.161, 7.717], [8.194, 6.815, 6.636], [3.628, 3.622, 5.91], [8.135, 2.38, 7.227], [5.087, 10.012, 15.117], [0.884, 2.815, 6.494], [3.536, 6.479, 7.772], [10.16, 1.272, 9.288], [1.424, 10.497, 6.574], [8.848, 4.271, 8.74], [2.868, 0.084, 5.837], [5.616, 8.594, 6.332], [9.701, 3.265, 11.04], [0.703, 9.109, 6.255], [5.178, 8.93, 12.118], [3.244, 3.428, 12.223], [4.979, 10.45, 10.022], [10.112, 3.799, 6.406], [4.128, 2.721, 9.965], [3.259, 6.456, 9.425], [1.507, 2.741, 8.011], [5.818, 3.822, 12.405], [8.661, 8.526, 12.539], [4.441, 10.299, 11.544], [4.659, 6.899, 10.15], [1.151, 8.903, 18.569], [6.108, 8.843, 20.377], [10.084, 0.609, 23.094], [8.336, 9.993, 22.807], [1.341, 0.912, 19.014], [6.584, 9.671, 24.619], [8.335, 7.27, 22.615], [8.331, 2.02, 22.608], [10.252, 4.958, 19.176], [3.735, 7.155, 15.657], [9.595, 6.398, 17.826], [4.833, 8.524, 24.196], [10.077, 3.473, 20.696], [8.473, 9.081, 18.42], [1.332, 8.525, 24.2], [1.332, 4.747, 22.81], [4.777, 0.673, 18.988], [4.833, 9.994, 22.805], [8.332, 3.271, 24.194], [6.078, 8.623, 17.752], [8.334, 4.745, 22.808], [1.366, 3.724, 18.898], [7.966, 7.549, 17.173], [3.084, 1.978, 24.563], [3.088, 7.23, 24.572], [3.544, 9.488, 17.305], [6.583, 5.858, 23.099], [3.1, 3.363, 20.783], [10.086, 10.178, 19.223], [9.145, 8.006, 15.542], [4.831, 4.746, 22.808], [6.58, 7.23, 24.567], [6.582, 1.979, 24.562], [3.037, 6.082, 21.008], [3.083, 0.853, 20.925], [4.829, 7.271, 22.612], [3.104, 8.582, 20.338], [4.831, 2.02, 22.608], [10.08, 1.977, 24.566], [1.332, 9.995, 22.807], [3.083, 0.609, 23.093], [1.33, 7.273, 22.617], [10.306, 8.887, 20.686], [8.368, 2.385, 20.6], [8.334, 8.523, 24.198], [3.056, 4.844, 19.41], [3.082, 9.671, 24.62], [1.33, 2.022, 22.61], [4.832, 3.271, 24.194], [10.085, 9.67, 24.623], [10.08, 7.228, 24.576], [1.209, 7.561, 20.485], [10.082, 5.861, 23.102], [1.308, 2.293, 20.517], [1.331, 3.273, 24.196], [6.585, 0.608, 23.092], [3.082, 5.861, 23.1], [6.669, 10.171, 19.086], [10.329, 6.053, 20.821], [8.281, 3.152, 15.792], [6.594, 3.374, 20.492], [6.254, 4.929, 19.178], [4.843, 7.416, 20.566], [4.832, 2.139, 20.475], [6.582, 4.419, 24.621], [6.379, 6.018, 20.84], [6.545, 0.904, 20.934], [10.104, 0.966, 20.935], [1.55, 6.226, 18.827], [10.082, 4.418, 24.624], [2.917, 10.149, 19.13], [3.081, 4.419, 24.623], [7.56, 9.561, 14.448], [4.859, 8.545, 16.245], [0.641, 8.81, 11.951], [9.648, 6.783, 13.714], [6.779, 1.07, 17.118], [1.034, 7.458, 16.916], [7.806, 5.244, 13.586], [8.423, 2.041, 17.28], [8.326, 0.984, 19.164], [6.621, 4.527, 15.485], [4.608, 6.18, 18.923], [6.577, 7.766, 15.459], [4.551, 1.397, 16.331], [4.699, 3.617, 18.812], [7.037, 5.764, 17.538], [8.563, 3.56, 18.631], [9.81, 0.906, 17.081], [2.64, 7.431, 12.706], [3.807, 6.032, 13.778]]}, "structure_after_r2SCAN": {"cell_angstrom": [10.5, 10.5, 30.0], "elements": "O Si O O O O Si O O O Si O O Si O O Si Si Si O O Si O O O Si Si O Si O O O Si O O Si Si O O Si O Si O Si O O O O Si Si O O Si O O Si O O Si O O O O O O O Si O O O Si O O O Hf O O O O O Hf O O Hf O O Hf O O O Hf O O O Hf O O O Hf O Hf O O O O O O O O O O O Hf O O Hf Hf Hf O O Hf O O Hf Hf Hf Hf Hf Hf Hf O O O Hf Hf Hf O O O O O O Hf O Pb Ta O Pb O Pb O Ta O Pb O O Pb O O O O O Pb", "tags": "0100100010110011011101001011001101001001100010000001001000010111011011111122122211121122122121122121112221121222221121222221212221111111211112121111111111111111111", "positions_angstrom": [[7.891, 5.193, 6.515], [9.336, 1.698, 10.597], [6.822, 0.282, 8.245], [1.609, 0.13, 8.196], [1.758, 2.201, 10.379], [0.536, 1.276, 6.074], [8.693, 3.921, 7.179], [8.406, 7.182, 8.216], [2.874, 9.884, 11.405], [0.491, 7.145, 8.109], [9.067, 4.596, 10.283], [7.831, 1.797, 10.041], [2.058, 3.404, 5.565], [9.74, 7.282, 9.155], [9.866, 6.033, 10.252], [6.113, 6.554, 12.142], [4.563, 2.6, 8.454], [2.138, 8.415, 11.502], [4.572, 2.74, 12.884], [7.638, 4.86, 10.947], [5.439, 8.671, 7.948], [9.639, 9.252, 11.499], [3.94, 5.146, 5.426], [1.858, 6.798, 5.836], [2.725, 4.967, 10.01], [4.308, 0.776, 6.125], [6.813, 5.069, 12.305], [2.22, 7.605, 10.05], [6.03, 9.64, 9.099], [7.02, 7.79, 6.042], [6.702, 8.543, 10.133], [4.734, 1.195, 12.313], [7.302, 1.797, 8.511], [9.592, 8.684, 9.953], [4.41, 7.724, 5.681], [0.564, 7.515, 6.512], [5.67, 7.714, 11.108], [9.622, 7.086, 5.884], [4.414, 2.258, 5.376], [2.839, 3.432, 10.626], [9.464, 0.407, 11.584], [1.221, 1.483, 8.998], [6.127, 2.892, 8.552], [3.434, 6.524, 6.162], [4.536, 2.743, 14.469], [3.928, 3.719, 7.499], [5.436, 10.142, 5.768], [4.317, 1.161, 7.717], [8.194, 6.815, 6.636], [3.628, 3.622, 5.91], [8.135, 2.38, 7.227], [4.527, 9.884, 15.089], [0.884, 2.815, 6.494], [3.536, 6.479, 7.772], [10.156, 1.284, 9.268], [1.424, 10.497, 6.574], [8.848, 4.271, 8.74], [2.868, 0.084, 5.837], [5.616, 8.594, 6.332], [9.712, 3.261, 11.03], [0.703, 9.109, 6.255], [5.178, 8.954, 12.102], [3.192, 3.41, 12.215], [4.982, 10.463, 10.008], [10.112, 3.799, 6.406], [4.117, 2.737, 9.957], [3.238, 6.466, 9.426], [1.507, 2.741, 8.011], [5.747, 3.834, 12.43], [8.618, 8.529, 12.522], [4.423, 10.314, 11.525], [4.638, 6.915, 10.136], [0.607, 8.752, 18.592], [5.504, 8.69, 20.28], [9.54, 0.445, 23.103], [7.792, 9.829, 22.816], [0.78, 0.746, 19.036], [6.04, 9.507, 24.628], [7.791, 7.106, 22.624], [7.788, 1.856, 22.616], [9.7, 4.805, 19.18], [3.201, 6.998, 15.689], [9.072, 6.285, 17.812], [4.289, 8.36, 24.205], [9.525, 3.315, 20.687], [7.949, 8.942, 18.444], [0.788, 8.361, 24.208], [0.788, 4.583, 22.818], [4.23, 0.554, 18.969], [4.289, 9.83, 22.813], [7.789, 3.107, 24.202], [5.59, 8.535, 17.674], [7.79, 4.581, 22.816], [0.814, 3.572, 18.911], [7.444, 7.432, 17.174], [2.54, 1.814, 24.572], [2.544, 7.066, 24.581], [3.015, 9.329, 17.325], [6.039, 5.694, 23.107], [2.557, 3.2, 20.779], [9.548, 9.995, 19.298], [8.583, 7.901, 15.528], [4.287, 4.582, 22.817], [6.036, 7.066, 24.576], [6.038, 1.815, 24.57], [2.486, 5.914, 21.006], [2.544, 0.69, 20.923], [4.285, 7.107, 22.621], [2.56, 8.418, 20.333], [4.287, 1.856, 22.616], [9.536, 1.813, 24.575], [0.789, 9.831, 22.816], [2.539, 0.445, 23.101], [0.786, 7.109, 22.626], [9.778, 8.719, 20.734], [7.816, 2.235, 20.615], [7.791, 8.359, 24.207], [2.527, 4.677, 19.412], [2.538, 9.507, 24.628], [0.786, 1.858, 22.618], [4.288, 3.107, 24.202], [9.541, 9.506, 24.632], [9.536, 7.064, 24.584], [0.684, 7.39, 20.511], [9.539, 5.697, 23.11], [0.756, 2.14, 20.529], [0.787, 3.109, 24.204], [6.041, 0.444, 23.1], [2.538, 5.697, 23.109], [6.134, 10.06, 19.067], [9.786, 5.896, 20.808], [7.637, 3.09, 15.826], [6.041, 3.222, 20.537], [5.743, 4.766, 19.193], [4.292, 7.241, 20.58], [4.291, 1.993, 20.483], [6.038, 4.255, 24.63], [5.846, 5.865, 20.838], [6.024, 0.737, 20.908], [9.545, 0.809, 20.956], [1.021, 6.069, 18.826], [9.538, 4.254, 24.632], [2.382, 10.002, 19.152], [2.537, 4.255, 24.632], [7.01, 9.354, 14.37], [4.314, 8.43, 16.234], [0.634, 8.823, 11.941], [9.457, 6.8, 13.795], [6.231, 0.894, 17.104], [0.539, 7.302, 16.952], [7.727, 5.228, 13.619], [7.841, 1.938, 17.275], [7.823, 0.874, 19.126], [6.19, 4.607, 15.418], [4.079, 6.016, 18.929], [6.0, 7.582, 15.396], [4.082, 1.281, 16.315], [4.182, 3.452, 18.822], [6.494, 5.67, 17.547], [7.954, 3.483, 18.656], [9.25, 0.913, 16.926], [2.722, 7.508, 12.659], [3.535, 5.946, 13.824]]}, "run_times": ["melt and quench of 2 cells with the learned potential PET-MAD, 64 runs (163 atoms): 2,686 to 6,185 s each on 4 vCPUs (AMD EPYC).", "r²SCAN relaxation, 128 runs (163 atoms): 104 to 767 s each on 16 vCPUs (AMD EPYC, Intel Xeon).", "HSE06 single point, 4 runs (163 atoms): 394 to 766 s each on 16 vCPUs (AMD EPYC, Intel Xeon)."]}